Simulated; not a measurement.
{"property": "capture of carriers at a defect's level", "host": "α-Al₂O₃", "formula": "Al2O3", "space_group": "R-3c", "defect": "S on a site of O", "symbol": "S_O", "level": "(+3/+2)", "method": "Every value is calculated by DFT, and not measured, in our plane-wave PAW DFT code. Each is under its method's name: the screened hybrid HSE06; DD-r²SCAN, which is r²SCAN with a share of 1/ε∞ = 0.322 of unscreened exact exchange; the middle-range hybrid HISS; or plain r²SCAN, whose gap is too narrow. The cell has 190 sites, on r²SCAN's lattice, with one mean-value k-point and smooth cutoffs centred on 510 eV (HSE06 and HISS) and 540 eV (DD-r²SCAN and r²SCAN). Each charge's start came from a search of many sites, shapes and spins in r²SCAN and HSE06. HSE06 relaxed those starts. To find two states that a downhill path joins, one charge's structure is then given the other charge and relaxed. Each method relaxed both states at those spins, and followed each along the line through the minima, with closed shells kept unpolarised. Lower electronic states were searched for at both minima's structures, and not at the other points. The points take a looser SCF tolerance than the default, which moved a test's energy by under 0.2 meV. Where the carrier leaves its orbital on the defect, the difference of the two curves is extended as a straight line. Levels have Kumagai and Oba's correction (Phys. Rev. B 89, 195205), and count from that method's own band edges. The ions beyond the cell are added, as a second vibration that a point charge displaces, to the relaxation energies, Huang–Rhys factors, light, barriers and cross-sections. Cross-sections follow Alkauskas, Yan and Van de Walle (Phys. Rev. B 90, 075202), on each method's anharmonic curves. All take HSE06's electron–phonon coupling with the bands within 26 meV of the edge, uncorrected for the cell's charge, and a point charge's Sommerfeld factor at HSE06's harmonic mean mass. That analysis is by our own code. There is no spin–orbit coupling, dispersion term, vibrational entropy or narrowing of the gap by vibrations.", "lab_check": {"result": "This kind missed most of the marks that were set before it was compared with measurements. Only its levels passed. The figures are HSE06's, mostly for Si, Ge and GaN, and no gate oxide or silicon nitride was checked.", "levels": "Passed in HSE06 and DD-r²SCAN, and missed in the other two. 55 of 57 were found, and missed by 0.13 eV on average (10% of the gap), and by up to 0.67. DD-r²SCAN's missed by 0.13, HISS's by 0.18 and r²SCAN's by 0.28. Differences within a host missed by 0.14 eV, which is 90% of their mean size, though those over 0.2 eV had the right sign in 93% of pairs. The only three in oxides (Ga₂O₃ and ZnO) were all about 0.4 eV too shallow (34 to 71% of their depth). HSE06's gaps of GaN and AlN are 8% too narrow, and the other hybrids' 5 to 16% too wide. Oxides' gaps may be further off.", "relaxation_energies": "Missed. 20 were too large by 0.17 eV on average (53% of the measured mean), as an offset and not a factor, and the other hybrids' were larger still. In GaN about 0.07 eV of that comes from how the measured ones are defined. Changes within a host were good to 28%, and those over 0.1 eV had the right sign in 96% of pairs. Ten phonon energies were 37% too low, largely as they leave out the ions beyond the cell.", "light": "Missed. All 16 energies were too low, by 0.45 eV on average (17%; DD-r²SCAN's missed by 12% and HISS's by 11%) and by up to 1.3 in ZnO, though changes over 0.2 eV within a host all had the right sign. Ten widths in GaN were within 11% on average, but their order was unreliable.", "cross_sections": "Missed badly. 30 of 44 got a value. The 16 that release under three times their relaxation energy were off by a median factor of 10, and by up to 10⁵. The other 14 were off by a median factor of about 6,000, and by up to 10¹⁰ or more, nearly all too low, as were all 7 at attractive centres.", "barriers": "Missed. The cross-sections' own had a value for only 11, which missed by 0.02 eV on average, or as much as their size. Of the 16 classical barriers on the curves, 8 were under 0.1 eV, and the rest were 0.12 to 2.3 eV. So a high barrier or a small cross-section here doesn't show that the real capture is slow."}, "known_error": "A random sample, of 69 levels of 25 defects, was repeated in HSE06 in a cell about twice as large, at one k-point. In gaps over 2 eV the levels moved by 0.3% of the gap on average, the relaxation energies by 1.5% of their mean and the barriers by 5% of theirs. In narrower gaps those were 1.3%, 7% and 27%, the last mostly in a few cases. Cross-sections typically moved under twofold, but at worst by over 10⁵ (in Ge). By the later, fuller set of those repeats, about one in nine distances between the minima, and one in seven Huang–Rhys factors, moved by 10% or more. Searching 26 crossings in all coordinates changed their barriers by about 20% of their mean, and lowered 5 by over 0.1 eV. In a small cell, VASP's HSE06 repeated 172 sums of the two relaxation energies to 0.3% of their mean in the wider gaps, and to 0.5% in the narrower. In one more it ended in another electronic state, and was 55% higher. A barrier that rests on an extended curve is rough. Searching 47 defects again, with three times the random moves, found a state that was over 0.1 eV lower at 5 of their 154 stable charges (3%), all in oxides.", "definitions": "Q is the mass-weighted distance along the straight line from the higher charge's minimum (x = 0) to the lower's (x = 1). A charge's relaxation energy is its energy at the other's structure above its own minimum. Its phonon energy is from the cell's curvature along Q about that minimum, and its Huang–Rhys factor counts the phonons in its relaxation. A barrier on the curves is the least classical energy at which the two states meet, with the carrier at its band's edge. Tunnelling or a crossing off the line can make a real activation energy far lower, and a repulsive centre's field adds to it. Marcus's is (released − λ)²/4λ, for the mean relaxation energy λ, where the two are within twofold. A capture is inverted if it releases more than the final charge's relaxation energy. Light's energies are vertical ones, between the level and that band's edge. They're given where they lie in the gap and both charges keep the carrier on the defect, and don't show that it glows. A width is at half height, for a Gaussian. It takes one vibration along the line for all those in the cell, and so is narrower than they would give wherever soft and stiff ones both take part. A cross-section is for direct capture by many phonons alone, into one final structure, and is the coefficient over √(3kT/m), with the density-of-states mass. It leaves out capture through excited or hydrogen-like states, other vibrations, Auger capture and light, so a real one can be far larger. The carrier is taken to be in its band, though many oxides trap holes by themselves. A host's atom between the sites, with an empty site beside it, has sometimes just swung aside by about 1 Å, with its bonds whole. A small v is a vacancy.", "notes_with_values_in_HSE06_unless_they_name_another_method": ["Some of these results are doubtful; see the notes after them."], "band_gap_eV": {"HSE06": 8.11, "DD-r²SCAN": 10.15, "HISS": 9.45, "r²SCAN": 7.15}, "level_above_valence_band_eV": {"HSE06": 1.84, "DD-r²SCAN": 2.84, "HISS": 2.35, "r²SCAN": 1.03}, "distance_between_the_minima_u½Å": {"HSE06": 6.91, "DD-r²SCAN": 6.76, "HISS": 6.78, "r²SCAN": 6.5}, "longest_move_of_an_atom_Å": {"HSE06": 0.85, "DD-r²SCAN": 0.79, "HISS": 0.8, "r²SCAN": 0.79}, "part_of_each_relaxation_energy_from_ions_beyond_the_cell_eV": 0.39, "states": [{"charge": 3, "net_spin_μB": 1, "structure_in_HSE06": "One Al lies between the sites, with 3 O at 1.75 to 1.77 Å and 1 S at 2.29 Å. One S lies between the sites, with 2 O at 1.63 to 2.00 Å and 2 Al at 2.29 to 2.54 Å. One Al lies between the sites, with 6 O at 1.79 to 2.10 Å. A 4-fold site of O is empty, 2.77 Å from the Al, 1.01 Å from the S and 3.16 Å from the Al. A 6-fold site of Al is empty, 3.73 Å from the Al, 1.55 Å from the S and 1.48 Å from the Al. A 6-fold site of Al is empty, 1.08 Å from the Al, 1.27 Å from the S and 4.13 Å from the Al.", "relaxation_energy_eV": {"HSE06": 1.8, "DD-r²SCAN": 2.03, "HISS": 2.03, "r²SCAN": 1.5}, "phonon_energy_meV": {"HSE06": 28, "DD-r²SCAN": 28, "HISS": 28, "r²SCAN": 26}, "Huang_Rhys_factor": {"HSE06": 55.0, "DD-r²SCAN": 62.0, "HISS": 61.0, "r²SCAN": 46.0}}, {"charge": 2, "net_spin_μB": 0, "structure_in_HSE06": "One S lies 0.43 Å from a 4-fold site of O, with 1 O at 1.71 Å and 3 Al at 2.16 to 2.35 Å. One Al lies between the sites, with 6 O at 1.79 to 2.08 Å. A 6-fold site of Al is empty, 1.68 Å from the S and 1.53 Å from the Al. Those two atoms are 2.95 Å apart. Of the host's other atoms, these have drawn apart: Al–O from 1.86 to 2.44 Å.", "relaxation_energy_eV": {"HSE06": 2.82, "DD-r²SCAN": 2.91, "HISS": 2.97, "r²SCAN": 2.71}, "phonon_energy_meV": {"HSE06": 34, "DD-r²SCAN": 34, "HISS": 34, "r²SCAN": 34}, "Huang_Rhys_factor": {"HSE06": 76.0, "DD-r²SCAN": 78.0, "HISS": 80.0, "r²SCAN": 73.0}}], "electron_capture": {"reaction": "S_O(+3) + e⁻ → S_O(+2)", "centre": "attractive", "energy_released_eV": {"HSE06": 6.28, "DD-r²SCAN": 7.31, "HISS": 7.09, "r²SCAN": 6.12}, "barrier_rests_on_an_extended_curve_in": "HSE06, DD-r²SCAN, HISS and r²SCAN", "barrier_on_the_curves_eV": {"HSE06": "over 2.5", "DD-r²SCAN": "over 2.5", "HISS": "over 2.5", "r²SCAN": "over 2.5"}, "Marcus's_barrier_eV": {"HSE06": 1.71, "DD-r²SCAN": 2.37, "HISS": 2.11, "r²SCAN": 1.91}, "emitted_light_eV": {"HSE06": 3.46, "DD-r²SCAN": 4.4, "HISS": 4.12, "r²SCAN": 3.41}, "its_width_at_0_K_eV": {"HSE06": 0.65, "DD-r²SCAN": 0.66, "HISS": 0.67, "r²SCAN": 0.65}, "absorbed_light_that_frees_the_carrier_eV": {"HSE06": 8.07, "DD-r²SCAN": 9.34, "HISS": 9.12}, "doubts_on_the_cross_section": "An attractive centre often captures much faster through its hydrogen-like states.", "direct_multiphonon_cross_section_at_300_K_cm²": {"HSE06": "under 1e-24", "DD-r²SCAN": "under 1e-24", "HISS": "under 1e-24", "r²SCAN": "under 1e-24"}, "in_HSE06": {"coupling_eV_per_u½Å": 0.014, "coupling_taken_at": "S_O(+2)", "Sommerfeld_factor_at_300_K": 30.0}}, "hole_capture": {"reaction": "S_O(+2) + h⁺ → S_O(+3)", "centre": "repulsive", "energy_released_eV": {"HSE06": 1.84, "DD-r²SCAN": 2.84, "HISS": 2.35, "r²SCAN": 1.03}, "barrier_rests_on_an_extended_curve_in": "HISS", "barrier_on_the_curves_eV": {"HSE06": 0.0, "DD-r²SCAN": "not found, as the level stops moving", "HISS": 0.01}, "Marcus's_barrier_eV": {"HSE06": 0.02, "DD-r²SCAN": 0.01, "HISS": 0.0, "r²SCAN": 0.14}, "emitted_light_eV": {"DD-r²SCAN": 0.81, "HISS": 0.32}, "absorbed_light_that_frees_the_carrier_eV": {"HSE06": 4.66, "DD-r²SCAN": 5.75, "HISS": 5.32, "r²SCAN": 3.74}, "doubts_on_the_cross_section": "A point charge overstates the repulsion of so heavy or weakly screened a carrier.", "direct_multiphonon_cross_section_at_300_K_cm²": {"HSE06": 3.3e-19, "HISS": 2e-19, "r²SCAN": 2.4e-20}, "its_range_among_the_hybrids_in_decades": 0.2, "in_HSE06": {"coupling_eV_per_u½Å": 0.02, "coupling_taken_at": "S_O(+3)", "Sommerfeld_factor_at_300_K": 5.9e-06, "coefficient_at_300_K_cm³_per_s": 2.7e-12, "cross_section_cm²": {"150 K": 9.2e-21, "450 K": 1.7e-18}, "its_activation_energy_near_300_K_eV": 0.12}}, "agreement_between_methods": {"the_level_lies": {"in the gap's lower half": "HSE06, DD-r²SCAN, HISS and r²SCAN"}, "the_lower_barrier_on_the_curves_is": {"the hole's": "HSE06, HISS and r²SCAN"}, "the_electron's_capture_is": {"inverted": "HSE06, DD-r²SCAN, HISS and r²SCAN"}, "the_hole's_capture_is": {"inverted": "HSE06, DD-r²SCAN and HISS", "not inverted": "r²SCAN"}, "range_of_λ_among_the_hybrids_as_percent_of_its_mean": 8}, "atoms_in_HSE06": {"orbital_that_takes_the_carrier": "By Löwdin's projections at x = 0.5 and one k-point, which can make like atoms differ, it has 38% on O8 (mostly p), 36% on S1 (mostly p) and 6% on Al3 (mostly p), and 1% on the half of the atoms that is furthest from the defect.", "bonds_and_near_distances_that_change_most_Å_from_+3_to_+2": ["Al2–O8 2.908 → 1.937", "O1–Al2 2.868 → 2.067", "O8–S1 2.003 → 2.581", "Al5–O1 1.954 → 2.440", "Al4–S1 2.793 → 2.345", "Al3–S1 2.540 → 2.161"], "columns": "atom | place at x = 0, in Å from the defect's middle | move to x = 1, in Å | moments at x = 0 and 1, in μB | Bader charges likewise", "nearest_atoms": ["S1 | 0.03 0.17 0.19 | -0.21 0.68 -0.30 | 0.40 0.00 | 0.21 -0.41", "Al1 | 0.13 -0.30 -2.77 | 0.00 0.00 -0.04 | 0.00 0.00 | 2.58 2.58", "Al2 | 0.11 -0.23 2.44 | -0.01 -0.21 -0.83 | 0.01 0.00 | 2.56 2.57", "O1 | 1.60 -0.22 -0.01 | -0.29 0.24 0.01 | 0.03 0.00 | -1.44 -1.36", "O2 | -1.63 -0.41 2.30 | 0.08 -0.01 0.01 | 0.00 0.00 | -1.73 -1.73", "O3 | 1.08 -1.70 2.27 | 0.05 -0.03 0.01 | 0.00 0.00 | -1.72 -1.73", "O4 | 0.99 1.30 2.35 | -0.09 -0.13 -0.03 | 0.02 0.00 | -1.72 -1.71", "O5 | 0.91 -1.80 -2.18 | -0.01 0.02 0.03 | 0.00 0.00 | -1.72 -1.72", "O6 | 1.07 1.13 -2.19 | 0.02 0.01 -0.07 | 0.00 0.00 | -1.72 -1.71", "O7 | -1.58 -0.20 -2.21 | -0.01 -0.02 -0.04 | 0.01 0.00 | -1.73 -1.73", "O8 | -0.67 -1.71 0.06 | 0.08 0.04 0.22 | 0.31 0.00 | -1.36 -1.68", "Al3 | 0.25 2.57 0.99 | 0.02 0.07 0.03 | 0.09 0.00 | 2.55 2.56", "Al4 | -2.37 1.04 -0.95 | 0.01 -0.04 -0.01 | 0.01 0.00 | 2.57 2.57", "O9 | -0.68 -1.58 -4.18 | 0.01 -0.01 0.00 | 0.00 0.00 | -1.73 -1.73", "Al5 | 2.50 -1.68 0.92 | 0.09 -0.11 0.08 | 0.00 0.00 | 2.59 2.58"]}, "curves_in_HSE06": {"columns": "x | Q in u½Å | the cell's energy in eV above its own minimum, of S_O(+3) | of S_O(+2). Brackets mark a point that the curve leaves out, as one charge's electrons are changing their state there or before it, and a dash one that wasn't obtained.", "points": ["-0.63 | -4.32 | 2.632 | (7.276)", "-0.48 | -3.31 | 1.423 | 5.715", "-0.33 | -2.30 | 0.630 | 4.455", "-0.20 | -1.37 | 0.204 | 3.502", "0.00 | 0.00 | 0.000 | 2.424", "0.12 | 0.86 | 0.060 | 1.919", "0.25 | 1.73 | 0.206 | 1.509", "0.38 | 2.59 | 0.397 | 1.160", "0.50 | 3.45 | 0.599 | 0.843", "0.62 | 4.32 | 0.796 | 0.548", "0.75 | 5.18 | 0.988 | 0.284", "0.88 | 6.04 | 1.189 | 0.083", "1.00 | 6.91 | 1.401 | 0.000", "1.17 | 8.08 | 1.820 | 0.218", "1.27 | 8.79 | 2.298 | 0.639", "1.38 | 9.55 | (3.132) | 1.444", "1.49 | 10.28 | – | 2.647"]}, "host_crystal": {"primitive_cell_Å": ["-4.7596 0.0000 0.0000", "2.3798 -4.1219 0.0000", "-2.3798 1.3740 4.3321"], "supercell_matrix": [[-2, -3, -1], [0, 2, -1], [3, 0, -1]], "nearest_image_Å": 12.7, "means_over_directions_in_r²SCAN": {"optical_permittivity": 3.1, "static_permittivity": 10.1, "mean_longitudinal_optical_phonon_meV": 108}, "masses_of_one_band_and_valley_in_HSE06": {"electron": {"density_of_states": 0.38, "harmonic_mean": 0.38}, "hole": {"density_of_states": 2.1, "harmonic_mean": 0.9}}}, "notes_on_the_results": {"notes_with_values_in_HSE06_unless_they_name_another_method": ["In S_O(+3), S has left its site.", "S_O(+3) is never the lowest charge (a negative U), by at least 1.59 eV: +4 and 0 are equal at 2.05 eV from the valence band's edge.", "This S_O(+2) lies 0.90 eV above the lowest that was found at that charge, and so is metastable. The level between the two charges' lowest states is at 0.94 eV from the valence band's edge.", "S_O(+2) is never the lowest charge (a negative U), by at least 0.48 eV: +4 and 0 are equal at 2.05 eV from the valence band's edge.", "In HSE06, DD-r²SCAN, HISS and r²SCAN an atom moves by over 0.6 Å, so one straight vibration describes the change only roughly.", "In DD-r²SCAN the level stops moving along the line before it reaches the valence band. An excited state, which an extended curve may follow, or other motions could still take it there, so this doesn't show that holes are captured slowly.", "In DD-r²SCAN and HISS the carrier changes its orbital on the defect between the minima. The curves keep to one orbital, so barriers beyond that change are less sure."]}, "run_times": ["HSE06 relaxation and search for lower electronic states in our DFT code, 4 runs (190 atoms): 17 to 21 s each on one H200.", "HSE06 in our DFT code: both charges' relaxations, the points of both curves, and the searches for lower electronic states (190 atoms): 159 s on one H200.", "HSE06 relaxation of the perfect supercell, and band edges in the primitive cell, in our DFT code (190 atoms): 22 s on one H200.", "HSE06 electron–phonon couplings with the band edges in our DFT code (190 atoms): 90 s on one H200.", "DD-r²SCAN in our DFT code: both charges' relaxations, the points of both curves, and the searches for lower electronic states (190 atoms): 226 s on one H200.", "DD-r²SCAN relaxation of the perfect supercell, and band edges in the primitive cell, in our DFT code (190 atoms): 14 s on one H200.", "HISS in our DFT code: both charges' relaxations, the points of both curves, and the searches for lower electronic states (190 atoms): 212 s on one H200.", "HISS relaxation of the perfect supercell, and band edges in the primitive cell, in our DFT code (190 atoms): 28 s on one H200.", "r²SCAN in our DFT code: both charges' relaxations, the points of both curves, and the searches for lower electronic states (190 atoms): 647 s on 32 vCPUs (Intel Xeon).", "r²SCAN relaxation of the perfect supercell, and band edges in the primitive cell, in our DFT code (190 atoms): 12 s on 32 vCPUs (AMD EPYC)."]}